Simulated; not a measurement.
{"formula": "Sc5ZnAl4", "space_group": "P4/mmm", "property": "plasma frequency and Fermi velocity", "method": {"name": "r²SCAN", "program": "The DFT code and BoltzTraP2 26.3.1", "known_error": "In our tests on 28 metals, its plasma frequencies missed the measured ones by 13% in the median and were mostly too high, most of all in the magnets Fe and FeSn, at 1.7 and 2.6 times the measured."}, "notes": ["BoltzTraP2 interpolated the bands from 4704 irreducible k-points. The sums over the Fermi surface are at 300 K, without spin–orbit coupling. The plasma frequency is Drude's, unscreened. All electrons are taken to have one mean free path λ, which isn't calculated. Correlations that make electrons heavier are left out."], "structure": {"cell": {"a": 3.352, "c": 16.939}, "sites": [["Sc", "1a", 0, 0, 0], ["Sc", "2g", 0, 0, 0.2004], ["Sc", "2g", 0, 0, 0.4036], ["Zn", "1d", 0.5, 0.5, 0.5], ["Al", "2h", 0.5, 0.5, 0.1], ["Al", "2h", 0.5, 0.5, 0.3021]], "relaxed_in": "r²SCAN", "starting_structure": "a calculated one from the Alexandria database"}, "values": {"plasma_frequency_eV": 3.15, "rms_fermi_velocity_1e5_m_per_s": 4.09, "resistivity_times_mean_free_path_1e-16_ohm_m2": 21.7, "lowest_plasma_frequency_eV": 2.08, "highest_plasma_frequency_eV": 3.56, "resistivity_times_mean_free_path_along_best_axis_1e-16_ohm_m2": 16.9, "resistivity_times_mean_free_path_along_worst_axis_1e-16_ohm_m2": 50.0}, "ground_state": {"method": "r²SCAN", "program": "dft", "energy_above_hull_meV_per_atom": 3, "magnetic_order": "none"}, "notes_on_the_results": {"notes": ["The plasma frequency is 3.56 eV in the ab plane and 2.08 along c, with a root mean square of 3.15. On their own k-mesh, these sums have 0.43 states per eV and atom at the Fermi level.", "The resistivity times λ is 16.9 × 10⁻¹⁶ Ω m² in the ab plane and 50.0 along c, with a harmonic mean of 21.7."]}, "run_times": {"this_property": ["r²SCAN single point with band energies (10 atoms, 288 k-points, bands at 56 k-points): 16 s on 4 vCPUs (AMD EPYC).", "r²SCAN single point with band energies, 12 runs (10 atoms, 288 k-points): from 10 s (bands at 128 k-points) to 36 s (bands at 1,810 k-points) on 16 vCPUs (AMD EPYC), summing to 4.2 min.", "BoltzTraP2, band interpolation and Boltzmann transport, 5 runs (10 atoms): from 5 s (9 bands, 128 irreducible k-points) to 32 s (9 bands, 1,810 irreducible k-points) on 4 vCPUs (AMD EPYC), summing to 63 s.", "BoltzTraP2, band interpolation and Boltzmann transport (10 atoms, 9 bands, 4,704 irreducible k-points): 1.7 min on 32 vCPUs (Intel Xeon).", "Together these used 2.1 vCPU-hours."]}}